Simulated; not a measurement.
{"formula": "Mo5MnRh6", "space_group": "Cmmm", "property": "electric field gradients and quadrupole couplings", "method": {"name": "r²SCAN", "program": "dft", "known_error": "In our tests on 74 crystals, none a known magnet or with a U, 83 quadrupole couplings lay typically 10% from the measured ones, but small ones can be far off, and in four salts with nearly degenerate d orbitals Fe's Mössbauer splittings were mostly 1.6 to 3 times too large."}, "notes": ["The gradients are for atoms at rest. Vzz is the tensor's principal value of largest size. A coupling is the size of eQVzz/h, for the isotope's tabulated quadrupole moment Q (Stone, IAEA, INDC(NDS)-0833, 2021). A site's number counts its element's sites in the structure's order.", "The gradients are those of the magnetic state, whose order, uneven filling of the orbitals or slight distortion can give a site a gradient or an asymmetry that the structure's symmetry forbids. Where it makes a site's atoms differ, the largest is given. An NQR line leaves out the hyperfine field of that order, which would split it.", "The remaining notes are on the crystal's structure and ground state.", "r²SCAN can give a metal moments that are too large, or that the real one lacks, and can choose the wrong order."], "caution": "Some of these results are doubtful; see the notes after them.", "values": {"sites": {"Mo1": {"Vzz_1e21_V_per_m2": 1.79, "asymmetry": 0.24, "isotope": "95Mo", "quadrupole_coupling_size_MHz": 0.954, "highest_NQR_line_MHz": 0.283}, "Mo2": {"Vzz_1e21_V_per_m2": null}, "Mo3": {"Vzz_1e21_V_per_m2": 1.6, "asymmetry": 0.54, "isotope": "95Mo", "quadrupole_coupling_size_MHz": 0.849, "highest_NQR_line_MHz": 0.242}, "Mn": {"Vzz_1e21_V_per_m2": 1.22, "asymmetry": 0.5, "Vzz_axis": "along b", "isotope": "55Mn", "quadrupole_coupling_size_MHz": 9.71, "highest_NQR_line_MHz": 2.79}, "Rh1": {"Vzz_1e21_V_per_m2": 1.13, "asymmetry": 0.91}, "Rh2": {"Vzz_1e21_V_per_m2": 2.35, "asymmetry": 0.12}}}, "structure": {"cell": {"a": 3.875, "b": 11.578, "c": 7.697}, "sites": [["Mo", "2a", 0, 0, 0], ["Mo", "4i", 0, 0.3319, 0], ["Mo", "4j", 0, 0.33, 0.5], ["Mn", "2d", 0, 0, 0.5], ["Rh", "4l", 0, 0.5, 0.2521], ["Rh", "8n", 0, 0.167, 0.2492]], "relaxed_in": "r²SCAN", "starting_structure": "a calculated one from the Alexandria database"}, "ground_state": {"method": "r²SCAN", "program": "dft", "energy_above_hull_meV_per_atom": 41, "magnetic_order": "antiferromagnetic"}, "notes_on_the_results": {"notes": ["In 10²¹ V/m², Vzz comes out as −0.34 (asymmetry 0.50) at Mo2. That isn't given as a value, since it changes much with the k-points.", "By Löwdin's projections, Mn's d orbitals hold 5.54 electrons, and dxy + dx²−y² − (dxz + dyz)/2 − dz² is +0.02, with z along the axis of Vzz. These counts move charge from anions to cations, so they compare only between sites with like neighbours, and to about 0.03 electron. A positive imbalance makes Vzz more positive, but uneven p orbitals, which aren't counted, often outweigh it.", "At Mo1, Mo3, Rh1 and Rh2, a coarser mesh of k-points may change the gradient by up to a quarter, or by 0.04 × 10²¹ V/m² where it is small.", "Where the asymmetry is near 1, Vzz's sign and axis say little."]}, "run_times": {"this_property": ["r²SCAN single point with electric field gradients, 2 runs (24 atoms, spin-polarised): 68 s (270 k-points) and 1.7 min (528 k-points) on 16 vCPUs (AMD EPYC).", "r²SCAN single point (24 atoms, 270 k-points, spin-polarised): 85 s on 16 vCPUs (AMD EPYC).", "Together these used 68 vCPU-minutes."]}}